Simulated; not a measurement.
{"formula": "Ge3SCl4", "space_group": "Cc", "property": "Bader charges", "method": {"name": "r²SCAN+rVV10, with Bader's analysis of the density", "program": "our DFT code", "known_error": "In our tests on over 100 crystals, our DFT code's and VASP's mean charges of an element differed by 0.01 e in the median, and by about 0.3 e at most, in perchlorates, where our DFT code's match a calculation with all the electrons."}, "notes": ["A Bader charge is not an oxidation state: in a salt it's usually smaller, and in an alloy it also counts how the atoms share the space.", "Our own script averages the atoms' charges, and gives any maximum of the density on a bond between two like atoms of a non-metal or metalloid to those atoms.", "The remaining notes are on the crystal's structure and ground state.", "The gap of a halide in r²SCAN+rVV10 is typically 25 to 35% too narrow, by our tests."], "structure": {"cell": {"a": 15.136, "b": 6.556, "c": 10.279, "beta": 124.18}, "sites": [["Ge", "4a", 0, 0.0614, 0], ["Ge", "4a", 0.0975, 0.4797, 0.6552], ["Ge", "4a", 0.2854, 0.0767, 0.9293], ["S", "4a", 0.4527, 0.2536, 0.0763], ["Cl", "4a", 0.0089, 0.2372, 0.2208], ["Cl", "4a", 0.1872, 0.3916, 0.9255], ["Cl", "4a", 0.232, 0.1768, 0.6756], ["Cl", "4a", 0.3349, 0.3028, 0.3206]], "relaxed_in": "r²SCAN+rVV10", "starting_structure": "a calculated one from the Alexandria database"}, "values": {"mean_charges_e": {"Ge": 1.08, "S": -0.86, "Cl": -0.59}, "mean_basin_volumes_Å3": {"Ge": 20.7, "S": 29.1, "Cl": 29.8}}, "ground_state": {"method": "r²SCAN+rVV10", "program": "our DFT code", "energy_above_hull_meV_per_atom": 83, "magnetic_order": "none"}, "run_times": {"this_property": ["Our DFT code, r²SCAN+rVV10 single point with Bader charges (16 atoms, 96 k-points): 36 s on 16 vCPUs (Intel Xeon)."]}}